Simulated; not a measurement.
{"formula": "CaAgSbTe3", "space_group": "P2_1/m", "property": "point defect", "of": {"defect": "Ca on Ag's site"}, "method": {"name": "HSE06 supercell at one k-point, with the atoms held where r²SCAN+rVV10 left them after a search in PBEsol, and corrected for its size", "program": "VASP 6.6.1, with our DFT code for the band gap and the permittivities, and pydefect 0.10.1 for the correction"}, "notes": ["Charges from +1 to −1 were calculated, in a supercell of 48 atoms whose images lie 11.6 Å apart. There, at one mean-value k-point, away from Γ, VASP relaxed eleven defect structures with PBEsol, and then, with r²SCAN+rVV10, the best at each charge that the defect held. A relaxation stops, often at its first step in the second functional, once it is predicted to gain under 4 meV more in the first or 8 meV in the second, and that gain is counted. One that runs out of steps may have up to 50 meV left. The size correction (after Kumagai and Oba) uses a static permittivity of 28 to 100 by axis.", "This Ca has its usual valence at a charge of +1, so at −1 the last electrons may be trapped on the host's atoms beside it. Only the nearest neighbours are listed, so longer bonds may be left out.", "The remaining notes are on the crystal's structure and ground state.", "r²SCAN+rVV10 puts Cu's and Ag's filled d levels too high, so such a compound's gap is typically 0.6 to 1.1 eV too narrow, and can close.", "With spin–orbit coupling a gap in r²SCAN+rVV10 is usually too narrow, so it needn't be nearer the real one than the gap without."], "caution": "Some of these results are doubtful; see the notes after them.", "values": {"host_band_gap_eV": 1.22, "stable_charges": [1, -1], "further_charges_may_be_stable": true, "transition_levels": [{"charges": "+1/-1", "above_valence_band_eV": 1.19, "below_conduction_band_eV": 0.02}]}, "structure": {"cell": {"a": 8.771, "b": 4.334, "c": 9.632, "beta": 102}, "sites": [["Ag", "2e", 0.0758, 0.25, 0.0797], ["Ca", "2e", 0.1802, 0.25, 0.7575], ["Sb", "2e", 0.6698, 0.25, 0.6532], ["Te", "2e", 0.0972, 0.25, 0.3831], ["Te", "2e", 0.5792, 0.25, 0.3379], ["Te", "2e", 0.7372, 0.25, 0.9901]], "relaxed_in": "r²SCAN+rVV10", "starting_structure": "a calculated one from the Alexandria database"}, "ground_state": {"method": "r²SCAN+rVV10", "program": "our DFT code", "energy_above_hull_meV_per_atom": 73, "magnetic_order": "none"}, "notes_on_the_results": {"notes": ["VASP then ran HSE06 on four of the defect's structures and on the perfect cell, with the atoms held. Those are the states that were stable in r²SCAN or might become so, and the hybrid hasn't tested any other charge. The valence-band top is the perfect cell's highest level, moved by r²SCAN's step from its k-point to the true top, and the gap of 1.2 eV is HSE06's by our DFT code. These values leave out spin–orbit coupling, which narrows the ground state's gap by 0.22 eV.", "As the Fermi level rises through the gap, the defect's charge goes from +1 to −1. (+1/−1) lies 1.19 eV above the valence-band top and 0.02 eV below the conduction-band bottom. It takes more than one electron at once, but there the charge 0 lies 0.02 eV higher by a hydrogen-like estimate, so near that a negative U isn't shown.", "Counting from the valence-band top, the study from r²SCAN+rVV10's energies, in the same gap, has (+1/0) at 1.16 eV. That study's energy at a charge of 0 isn't plain r²SCAN's, whose self-interaction tends to spread a carrier. The trapped electron's energy is taken from its orbital, as calculated in the same structure without that carrier. Not all of that study's levels are settled.", "At a charge of +1, it has 4 Te at 2.95 to 3.20 Å, 2 Ag at 3.27 Å and 2 Sb at 3.35 Å, where Ag had 2 Ag at 2.82 Å, 4 Te at 2.88 to 2.92 Å and 3 Ca at 3.41 to 3.70 Å (of which 3 Ca are now 3.76 to 4.09 Å away), and lies 0.8 Å off the site. At a charge of −1, it has 4 Te at 2.98 to 3.19 Å, 2 Sb at 3.05 to 3.40 Å, 2 Ag at 3.27 to 3.33 Å and 1 Ca at 3.76 Å, where Ag had 2 Ag at 2.82 Å, 4 Te at 2.88 to 2.92 Å and 3 Ca at 3.41 to 3.70 Å (of which 2 Ca are now 3.88 to 4.00 Å away), and lies 0.8 Å off the site.", "At a charge of −1 the extra electrons spread widely from each of the search's usual starting structures that settled in PBEsol, whose conduction band lies too low. So four distorted starting structures were relaxed again at a k-point where that band lies 0.11 eV higher. The lowest structure that kept those electrons localised wasn't the best at that charge back at the usual k-point. A DX centre isn't ruled out.", "No starting structure put a second electron into the first one's distortion, so a state with two may lie lower than any here, which would deepen its level or add one.", "A charge of 0 came out stable in r²SCAN, and here its energy is only an estimate, so the level that skips it may be false.", "The level (+1/−1) lies so near the conduction-band bottom that the charge −1 may not be stable."], "on_the_method": {"known_error": "This sort of defect wasn't checked systematically, but donors' levels deeper than 0.1 eV were 0.3 eV from measured ones on average, and anion vacancies' 0.5 eV."}}, "run_times": {"this_property": ["Our DFT code, r²SCAN single point, 2 runs (12 atoms): 12 s (30 k-points) and 23 s (120 k-points) on 4 vCPUs (AMD EPYC).", "Our DFT code, r²SCAN single point with band energies (12 atoms, 72 k-points, bands at 92 k-points): 21 s on 16 vCPUs (AMD EPYC).", "Our DFT code, r²SCAN single point with band energies, 3 runs (12 atoms): from 26 s (72 k-points, bands at 21 k-points) to 33 s (70 k-points, bands at 4 k-points) on 4 vCPUs, summing to 88 s.", "Our DFT code, HSE06 single point with band energies (12 atoms, 48 k-points, bands at 4 k-points): 3.1 min on 16 vCPUs (AMD EPYC).", "Our DFT code, HSE06 single point (12 atoms, 48 k-points): 1.9 min on 16 vCPUs (AMD EPYC).", "Our DFT code, r²SCAN DFPT Γ-point phonons, permittivity and Born charges with their ground state (12 atoms, 72 k-points, 216-point k-mesh for the density and further k-points of its own for the field's response): 8.4 min on 16 vCPUs (Intel Xeon).", "pydefect, finite-size charge corrections, 18 runs: 2 to 4 s each on 4 vCPUs, summing to 42 s.", "Its runs, timed or not, include those on the perfect crystal, and the semilocal search for the defect's structures."]}}